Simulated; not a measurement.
{"formula": "Cu5AgAu2", "space_group": "Pbam", "property": "Mössbauer parameters", "of": {"nucleus": "197Au"}, "method": {"name": "r²SCAN", "program": "dft", "known_error": "Those of linear gold(I) were 11 to 38% too small, and those of square-planar gold(III) up to 1.9 mm/s off, most of all where the measured one is near zero."}, "notes": ["Spin–orbit coupling is left out, which can move the gradients at and beside Au. In our tests it moved some heavy elements' by next to nothing, and Bi's in Bi₂Se₃ by over half."], "caution": "Some of these results are doubtful; see the notes after them.", "values": {"sites": {"Au": {"isomer_shift_mm_per_s": null, "quadrupole_splitting_mm_per_s": 0.14}}}, "structure": {"cell": {"a": 5.348, "b": 10.667, "c": 3.858}, "sites": [["Cu", "2a", 0, 0, 0], ["Cu", "4g", 0.0258, 0.2441, 0], ["Cu", "4h", 0.2394, 0.6252, 0.5], ["Ag", "2c", 0, 0.5, 0], ["Au", "4h", 0.2288, 0.8692, 0.5]], "relaxed_in": "r²SCAN", "starting_structure": "a calculated one from the Alexandria database"}, "ground_state": {"method": "r²SCAN", "program": "dft", "energy_above_hull_meV_per_atom": 37, "magnetic_order": "none"}, "notes_on_the_results": {"notes": ["The parameters are for atoms at rest. Velocities are for the γ ray of 77.3 keV. The splitting has the sign of eQVzz, for the ground level's tabulated quadrupole moment Q of +547 mb (Stone, IAEA, INDC(NDS)-0833, 2021).", "At Au the isomer shift comes out as +2.44 mm/s.", "At Au, a coarser mesh of k-points changes the quadrupole splitting by 0.05 mm/s.", "So its gradient, in 10²¹ V/m², isn't given as a value: Vzz = +1.25 at 40° to its shortest bond (to Cu) and η = 0.50.", "By Löwdin's projections in the DFT code, Au's d orbitals hold 9.75 electrons, and dxy + dx²−y² − (dxz + dyz)/2 − dz² is 0.00, with z along the axis of Vzz. These counts move charge from anions to cations, so they compare only between sites with like neighbours, and to about 0.03 electron. A positive imbalance makes Vzz more positive, but uneven p orbitals, which aren't counted, often outweigh it.", "The isomer shift is against a source in Pt, from the density at the nucleus by a straight line that is fitted to the measured shifts of 12 sites. It misses those by nearly a fifth of their range, so the shift isn't given as a value."]}, "run_times": {"this_property": ["r²SCAN single point with electric field gradients (16 atoms, 840 k-points): 5.4 min on 4 vCPUs (Intel Xeon).", "r²SCAN single point with electric field gradients on a coarser k-mesh as a check (16 atoms, 420 k-points): 2.1 min on 4 vCPUs (Intel Xeon).", "r²SCAN single point (16 atoms, 420 k-points): 32 s on 16 vCPUs (Intel Xeon).", "Together these used 39 vCPU-minutes."]}}